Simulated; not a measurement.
{"formula": "BaTa2F11", "space_group": "Ibam", "property": "band gap", "method": {"name": "HSE06, without phonons or spin–orbit coupling", "program": "dft", "known_error": "In our tests HSE06 and r²SCAN disagreed on which magnets are half-metals, as on Co₂MnSi and Co₂FeSi, and we have no test of one spin's gap against measurement."}, "notes": ["HSE06 exaggerates a metal's splitting of the spins, and can make a half-metal of one that really has no such gap, or no moments.", "The calculation keeps the crystal's symmetry, so it could miss a gap that needs orbitals or charges to order, or atoms to pair.", "Spin–orbit coupling, which is left out, can open a gap in a partly filled 4d or 5d shell.", "An atomic sphere holds only a third to three quarters of a 4d or 5d ion's spin.", "The remaining notes are on the crystal's structure and ground state.", "Without a U, r²SCAN can turn an insulating oxide or halide with moments into a metal.", "r²SCAN can give a metal moments that are too large, or that the real one lacks, and can choose the wrong order."], "caution": "The crystal's structure or ground state is in some doubt; see the notes after the results.", "structure": {"cell": {"a": 7.677, "b": 10.112, "c": 12.161}, "sites": [["Ba", "4a", 0, 0, 0.25], ["Ta", "8j", 0.1288, 0.3211, 0], ["F", "4d", 0.5, 0, 0], ["F", "8j", 0.1387, 0.7165, 0], ["F", "16k", 0.0943, 0.197, 0.1199], ["F", "16k", 0.2472, 0.0765, 0.3897]], "relaxed_in": "r²SCAN", "starting_structure": "a calculated one from the Alexandria database"}, "values": {"band_gap_eV": 0.0, "gap_of_one_spin_eV": 8.05, "sizes_of_the_largest_moments_within_atomic_spheres_μB": {"Ta": 0.2}}, "ground_state": {"method": "r²SCAN", "program": "dft", "energy_above_hull_meV_per_atom": 81, "band_gap_eV": 0.0, "band_gap_with_spin_orbit_eV": 0.0, "magnetic_order": "ferromagnetic", "kind_of_order_is_decided_in_this_method": false}, "notes_on_the_results": {"notes": ["The bands touch, cross or nearly do, so any gap is under 0.05 eV.", "The band edges aren't followed once the gap has closed, so how far the bands overlap or have crossed is unknown.", "It is a half-metal in HSE06: the minority spin has a gap of 8.05 eV, with the Fermi level about 7.0 eV above the gap's lower edge.", "In r²SCAN it is a half-metal too.", "The remaining notes are on the crystal's structure and ground state.", "The magnetic order is undecided, since the lowest states are too close to rank with confidence."]}, "run_times": {"this_property": ["HSE06 single point with band energies, 2 runs (28 atoms, 45 k-points, bands at 6 k-points, spin-polarised): 84 s to 2.1 min each on 32 vCPUs (AMD EPYC).", "PBEsol+U single point (28 atoms, 2×2×2 k-mesh, spin-polarised): 15 s on 4 vCPUs (AMD EPYC).", "PBEsol+U search for the lowest filling of the orbitals (28 atoms, 2×2×2 k-mesh, spin-polarised, light settings): 5.1 min on 4 vCPUs (AMD EPYC).", "PBEsol+U single point (28 atoms, 2×2×2 k-mesh, spin-polarised): 24 s on 4 vCPUs (AMD EPYC).", "Together these used 2.3 vCPU-hours."]}}